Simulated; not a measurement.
{"formula": "InGa2NpI6", "space_group": "R3", "property": "relaxed structure and formation energy", "method": {"name": "r²SCAN+U (U = 1 eV on Np)", "program": "dft", "known_error": "On 18 oxides and halides of Np and Pu in our tests, each left out of the fit of its elements' energies, it missed measured formation enthalpies by 0.04 eV per atom on average, but, partly against estimated enthalpies, it put some halides 0.05 to 0.27 too low."}, "notes": ["A learned potential took the relaxation's first steps, and DFT finished it. No distortion of lower symmetry was looked for, except any that an order of spins or orbitals brings, so the crystal may be unstable against one.", "The values with spin–orbit coupling rest on a further run, with no atom moved and the spins started along c. All the others leave it out.", "The hull is built from a list of measured and predicted phases of these elements, in the same method. Most of those were relaxed by a learned potential and then loosely by DFT, which in a few left the potential's cell as it was.", "The energies of the metals with a U, and of O₂, F₂ and Cl₂, each have a shift that is fitted to measured formation enthalpies.", "In our tests on halides, partly against estimated enthalpies, the method favoured trivalent Np too much, by up to 0.25 eV per atom, which bears on the energy above the hull.", "A label such as Ga1 counts that element's sites, in the structure's order.", "Our list of phases has no other structure of this formula, so none was compared.", "The moments on neptunium are the spins alone, without the orbital moment, which opposes the spin and is usually as large or larger. The real moments on neptunium, and their order, may be quite different, or they may vanish.", "Neptunium has no stable isotope, so this crystal is radioactive.", "The formation energy isn't corrected for spin–orbit coupling.", "In our tests on NpO₂ and PuO₂, the gap in r²SCAN+U was 0.9 to 1.4 eV too narrow (against the measured gaps in McCleskey et al., J. Appl. Phys. 113, 013515, 2013).", "r²SCAN+U can choose the wrong magnetic order, or give one to a crystal that really has none."], "caution": "Some of these results are doubtful; see the notes after them.", "structure": {"cell": {"a": 8.192, "c": 22.7}, "sites": [["In", "3a", 0, 0, 0], ["Ga", "3a", 0, 0, 0.1858], ["Ga", "3a", 0, 0, 0.6922], ["Np", "3a", 0, 0, 0.5077], ["I", "9b", 0.0209, 0.339, 0.1002], ["I", "9b", 0.0496, 0.6949, 0.2628]], "relaxed_in": "r²SCAN+U (U = 1 eV on Np)", "before_relaxation": {"source": "a calculated one from the Alexandria database", "space_group": "R3", "cell": {"a": 8.238, "c": 22.814}, "sites": [["In", "3a", 0, 0, 0], ["Ga", "3a", 0, 0, 0.1857], ["Ga", "3a", 0, 0, 0.6914], ["Np", "3a", 0, 0, 0.5071], ["I", "9b", 0.026, 0.3409, 0.1002], ["I", "9b", 0.0507, 0.6895, 0.2613]]}}, "values": {"formation_energy_eV_per_atom": -0.783, "energy_above_hull_meV_per_atom": 85, "band_gap_eV": 2.05, "gap_is_direct": false, "least_direct_gap_eV": 2.06, "density_g_per_cm3": 4.73, "volume_Å3_per_atom": 43.98, "magnetic_order": "ferromagnetic", "kind_of_order_is_decided_in_this_method": false, "net_moment_μB_per_formula_unit": 4.0, "band_gap_with_spin_orbit_eV": 2.1, "dimensions_of_bonding": 3, "is_polar": true, "nearest_neighbours_Å": {"Np–I": 3.12, "Ga–I": 3.24, "In–I": 3.45}, "neighbours": {"In": "6 I (3 at 3.45 and 3 at 3.53 Å) [InI₆ octahedron, angles 83 to 100°]", "Ga1": "6 I (3 at 3.24 and 3 at 3.32 Å) [GaI₆ octahedron, angles 83 to 95°]", "Ga2": "6 I (3 at 3.28 and 3 at 3.34 Å) [GaI₆ octahedron, angles 81 to 97°]", "Np": "6 I (3 at 3.12 and 3 at 3.17 Å) [NpI₆ octahedron, angles 84 to 95°]", "I1": "1 Np at 3.12 Å, 2 Ga at 3.32 and 3.34 Å and 1 In at 3.53 Å", "I2": "1 Np at 3.17 Å, 2 Ga at 3.24 and 3.28 Å and 1 In at 3.45 Å"}, "lowest_mixture_of_other_formulas": [{"formula": "InGaI3", "space_group": "P2_1/c", "share_of_atoms": 0.5, "formation_energy_eV_per_atom": -0.575, "structure_is_from": "OQMD"}, {"formula": "NpI3", "space_group": "Cmcm", "share_of_atoms": 0.4, "formation_energy_eV_per_atom": -1.453, "structure_is_from": "the Materials Project"}, {"formula": "Ga", "share_of_atoms": 0.1}], "energy_above_that_mixture_meV_per_atom": 85}, "notes_on_the_results": {"notes": ["Through its 6 I, In shares a face with 1 Ga, edges with 3 Ga, and corners with 3 Ga and 6 Np. Through its 6 I, Ga1 shares a face with 1 In, edges with 3 Np, and corners with 3 In and 6 Ga (Ga–I–Ga 127 to 141°). Through its 6 I, Ga2 shares a face with 1 Np, edges with 3 In, and corners with 6 Ga (Ga–I–Ga 127 to 141°) and 3 Np. Through its 6 I, Np shares a face with 1 Ga, edges with 3 Ga, and corners with 6 In and 3 Ga.", "The formation energy is relative to tetragonal In, α-Ga, Np's fitted energy and solid I₂.", "The magnetic order is undecided, since the lowest states are too close to rank with confidence. The spins lie 8.2 Å or more apart and hardly couple, so they would be paramagnetic at all but the lowest temperatures.", "The gap depends on the order: in r²SCAN+U and on the same k-points, another state, with opposed spins and no net moment, has a gap that is 0.09 eV wider.", "Occupations of the f shells' natural orbitals, out of 1 for each spin, with U = 1 eV on Np: Np, majority 1.00 × 4, 0.04 × 2, 0.01 and minority 0.03 × 3, 0.01 × 3, 0.00. These 5f orbitals are found without spin–orbit coupling, which would mix them, so the real states are combinations of them.", "The electrons with a U may settle in several states, and this is the lowest that a search found in this cell.", "The band gap is indirect, from the zone-boundary point k = (0, 0, 1.5) to the zone-boundary point k = (0.5, 0, 0.5). Both edges of the gap belong to the majority spin. The least direct gap within one spin lies at the zone-boundary point k = (0, 0, 1.5). Here k is in the reciprocal axes of the conventional cell."]}, "run_times": {"relaxation_and_ground_state": ["The learned potential PET-OMat, first guess at the structure, which DFT may not use (10 atoms): 9 s on 4 vCPUs (Intel Xeon).", "r²SCAN+U single point, 6 runs (spin-polarised): from 43 s (10 atoms, 16 k-points, light settings) to 2.3 min (10 atoms, 25 k-points) on 4 vCPUs (Intel Xeon), summing to 8.5 min.", "r²SCAN+U single point, 2 runs (20 atoms, spin-polarised, light settings): 71 s (8 k-points) and 74 s (16 k-points) on 16 vCPUs (Intel Xeon).", "r²SCAN+U search for the lowest filling of the orbitals, 2 runs (10 atoms, 9 k-points, spin-polarised, light settings): 76 s to 5.5 min each on 4 vCPUs (Intel Xeon).", "r²SCAN+U relaxation, 4 runs (spin-polarised): from 3.1 min (10 atoms, 98 k-points, 2 steps) to 28 min (20 atoms, 64 k-points, 2 steps) on 16 vCPUs (Intel Xeon), summing to 40 min.", "r²SCAN+U single point with band energies, 2 runs (10 atoms, 128 k-points, spin-polarised): 1.9 min (bands at 43 k-points) and 2.3 min (bands at 33 k-points) on 16 vCPUs (Intel Xeon).", "r²SCAN+U single point with band energies (10 atoms, 16 k-points, bands at 10 k-points, spin-polarised): 88 s on 4 vCPUs (Intel Xeon).", "r²SCAN+U+SOC single point with band energies (10 atoms, 16 k-points, bands at 10 k-points): 1.8 min on 16 vCPUs (Intel Xeon).", "Together these used 14 vCPU-hours."]}}